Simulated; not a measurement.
{"formula": "TiFeIrGe", "space_group": "F-43m", "property": "magnetic ground state among collinear orders", "method": {"name": "r²SCAN", "program": "dft", "known_error": "On metals of V to Ni other than oxides and halides in our tests, it told rightly whether a magnet has a net moment or is an antiferromagnet in 82 of 96, made strong magnets' net moments 14% too large on average, and gave moments to 13 of 22 that have no magnetic order. Its competing phases and elements may have used any of our builds. Put on one zero, their energies agreed within 0.13 meV per atom in nine of ten, but about one magnetic run in fifty ended in another state."}, "notes": ["The moments are spins alone, and a site's is that within a sphere whose radius is about 0.4 of its atom's shortest bond.", "The values with spin–orbit coupling rest on a further run, with no atom moved and the spins started along c. All the others leave it out.", "r²SCAN puts the magnetic metals Cr, Fe and Co too low in energy beside many of their compounds, so one that has been made can seem unstable, most of all where that element is among its competing phases.", "Plain r²SCAN's moments in the antiferromagnetic metals that we tested were about right where the measured ones are large, but 1 to 2 μB too high where those are about 2 μB or less. Plain r²SCAN also gives moments, small or large, to many metals that have no magnetic order."], "caution": "Some of these results are doubtful; see the notes after them.", "structure": {"cell": {"a": 6.017}, "sites": [["Ti", "4a", 0, 0, 0], ["Fe", "4c", 0.25, 0.25, 0.25], ["Ir", "4d", 0.75, 0.75, 0.75], ["Ge", "4b", 0.5, 0.5, 0.5]], "relaxed_in": "r²SCAN", "starting_structure": "a calculated one from the Open Quantum Materials Database"}, "values": {"magnetic_order": "antiferromagnetic", "kind_of_order_is_decided_in_this_method": true, "net_moment_μB_per_formula_unit": 0.0, "site_moments_μB": {"Fe": [2.08, -2.08], "Ir": [0.08, -0.08]}, "with_spin_orbit": {"sizes_of_spin_moments_μB": {"Fe": 2.08}}, "without_it_on_the_same_k_points": {"sizes_of_spin_moments_μB": {"Fe": 2.08}}, "list_of_orders": [{"order": "the ground state's order (spins opposed in 2/3 of the Fe–Fe pairs at 4.24 Å and none at 6.00 Å)", "energy_meV_per_magnetic_atom": -136}, {"order": "spins opposed in 2/3 of the Fe–Fe pairs at 4.24 Å and 1/3 at 6.00 Å", "energy_meV_per_magnetic_atom": -94}, {"order": "parallel spins (1.4 μB on Fe)", "energy_meV_per_magnetic_atom": 0}, {"order": "spins opposed in half of the Fe–Fe pairs at 4.24 Å and all at 6.00 Å", "energy_meV_per_magnetic_atom": 55}]}, "ground_state": {"method": "r²SCAN", "program": "dft", "energy_above_hull_meV_per_atom": 75}, "notes_on_the_results": {"notes": ["By their coarse meshes of k-points, the list's energies can be several meV off.", "Spins are opposed in 2/3 of the Fe–Fe pairs at 4.25 Å and in none at 6.02 Å. The spins form alternating (100) layers, 3.0 Å apart.", "This is the lowest state found from nine collinear starts. The list's distances and energies, per Fe, are from rougher runs with fewer k-points, on the structure relaxed from parallel spins. With the two compared states relaxed and with the full k-points, this state lies 143 meV per Fe below parallel spins. The list leaves out the state without moments, which lies at +563.", "In its magnetic order, a distortion strains the crystal by up to 1.1%, which is averaged out in the structure that is given."]}}